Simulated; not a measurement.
{"formula": "Ag3MgCl8", "space_group": "C2/m", "property": "magnetic ground state among collinear orders", "method": {"name": "r²SCAN+rVV10", "program": "dft", "known_error": "On oxides and halides that come out as metals without a U in our tests, it told rightly whether a magnet has a net moment or is an antiferromagnet in 25 of 44, and gave moments to 32 of 38 that have no magnetic order. Its competing phases and elements may have used any of our builds. Put on one zero, their energies agreed within 0.13 meV per atom in nine of ten, but about one magnetic run in fifty ended in another state."}, "notes": ["The moments are spins alone, and a site's is that within a sphere whose radius is about 0.4 of its atom's shortest bond.", "A label such as Ag1 counts that element's sites, in the structure's order.", "Without a U, r²SCAN+rVV10 can turn an insulating oxide or halide with moments into a metal.", "r²SCAN+rVV10 can give a metal moments that are too large, or that the real one lacks, and can choose the wrong order."], "caution": "Some of these results are doubtful; see the notes after them.", "values": {"magnetic_order": "antiferromagnetic", "kind_of_order_is_decided_in_this_method": true, "net_moment_μB_per_formula_unit": 0.0, "site_moments_μB": {"Ag1": [0.32, -0.32], "Ag2": [0.36, -0.36], "Cl1": [0.23, -0.23], "Cl2": [0.21, -0.21], "Cl3": [0.11, -0.11]}, "list_of_orders": [{"order": "the ground state's order (spins opposed in none of the Ag2–Ag2 pairs at 3.57 Å, none of the Ag1–Ag2 pairs at 3.88 Å, all at 6.02 Å and all of the Ag2–Ag2 pairs at 6.44 Å)", "energy_meV_per_magnetic_atom": -6.2}, {"order": "spins opposed in none of the Ag2–Ag2 pairs at 3.57 Å, half of the Ag1–Ag2 pairs at 3.88 Å, half at 6.02 Å and none of the Ag2–Ag2 pairs at 6.44 Å", "energy_meV_per_magnetic_atom": -5.1}, {"order": "spins opposed in none of the Ag2–Ag2 pairs at 3.57 Å, all of the Ag1–Ag2 pairs at 3.88 Å, none at 6.02 Å and all of the Ag2–Ag2 pairs at 6.44 Å", "energy_meV_per_magnetic_atom": -3.6}, {"order": "parallel spins", "energy_meV_per_magnetic_atom": 0}, {"order": "spins opposed in all of the Ag2–Ag2 pairs at 3.57 Å, half of the Ag1–Ag2 pairs at 3.88 Å, half at 6.02 Å and all of the Ag2–Ag2 pairs at 6.44 Å", "energy_meV_per_magnetic_atom": 12.7}]}, "structure": {"cell": {"a": 12.877, "b": 7.132, "c": 6.897, "beta": 117.91}, "sites": [["Ag", "2a", 0, 0, 0], ["Ag", "4f", 0.25, 0.25, 0.5], ["Mg", "2b", 0, 0.5, 0], ["Cl", "4i", 0.2636, 0, 0.2693], ["Cl", "4i", 0.2708, 0, 0.774], ["Cl", "8j", 0.0096, 0.2481, 0.764]], "relaxed_in": "r²SCAN+rVV10", "starting_structure": "a calculated one from the Alexandria database"}, "ground_state": {"method": "r²SCAN+rVV10", "program": "dft", "energy_above_hull_meV_per_atom": 21}, "notes_on_the_results": {"notes": ["By their coarse meshes of k-points, the list's energies can be several meV off.", "Spins are parallel out to 3.88 Å, and opposed in all of the Ag1–Ag2 pairs at 5.99 Å and in none at 6.36 Å.", "This is the lowest state found from 15 collinear starts. The list's distances and energies, per Ag, are from rougher runs with fewer k-points, on the structure relaxed from parallel spins. With the two compared states relaxed and with the full k-points, this state lies 7.0 meV per Ag below parallel spins. The list leaves out further states, from −0.7 up."]}}